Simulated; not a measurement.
{"formula": "CoNiSi", "space_group": "Pnma", "property": "vacancy", "of": {"defect": "Co vacancy", "charge": 0}, "method": {"name": "r²SCAN supercell, relaxed in a fixed cell", "program": "dft", "known_error": "In 25 pure metals the vacancy's energy was 0.3 eV from the measured one on average and up to 1.1 eV off; no alloy or metallic compound was checked, and of magnetic compounds only two oxides, whose O vacancies were 0.3 and 0.9 eV too high."}, "notes": ["It is in an antiferromagnetic supercell of 96 atoms that repeats every 9.3 Å.", "In the compound the chemical potential of Co is at most its element's, and wherever it is lower, the vacancy costs less by as much.", "The remaining notes are on the crystal's structure and ground state.", "r²SCAN puts the magnetic metals Cr, Fe and Co too low in energy beside many of their compounds, so one that has been made can seem unstable, most of all where that element is among its competing phases.", "r²SCAN can give a metal moments that are too large, or that the real one lacks, and can choose the wrong order."], "caution": "The crystal's structure or ground state is in some doubt; see the notes after the results.", "values": {"formation_energy_with_its_atom_put_in_its_element_eV": 0.93, "the_same_with_no_atom_moved_eV": 1.05, "element_as": "ferromagnetic fcc Co (space group Fm-3m, lower in r²SCAN than its usual form)", "change_of_net_moment_muB": 1.8}, "structure": {"cell": {"a": 4.907, "b": 3.7, "c": 7.031}, "sites": [["Co", "4c", 0.0405, 0.25, 0.2119], ["Ni", "4c", 0.1727, 0.25, 0.561], ["Si", "4c", 0.2077, 0.25, 0.8875]], "relaxed_in": "r²SCAN", "starting_structure": "a calculated one from the Materials Project"}, "ground_state": {"method": "r²SCAN", "program": "dft", "energy_above_hull_meV_per_atom": 6, "magnetic_order": "antiferromagnetic", "kind_of_order_is_decided_in_this_method": false}, "notes_on_the_results": {"notes": ["Relaxing moves the nearest atoms: 5 Si by 0.05 Å inwards on average; 2 Co by 0.01 Å inwards on average; 6 Ni by under 0.01 Å on average.", "A learned potential (PET-OMat) gave DFT its first guess, and found no other low minimum by pushing the atoms around this vacancy.", "The remaining notes are on the crystal's structure and ground state.", "The magnetic order is undecided, since the lowest states are too close to rank with confidence."]}, "run_times": {"this_property": ["The learned potential PET-OMat, relaxations of a supercell with a vacancy (95 atoms, 1 defect position): 39 s on 16 vCPUs (AMD EPYC).", "r²SCAN relaxation in a fixed cell (95 atoms, 15 k-points, spin-polarised, 4 steps): 3.7 min on 16 vCPUs (AMD EPYC).", "r²SCAN relaxation in a fixed cell (96 atoms, 15 k-points, spin-polarised, 4 steps): 10 s on one H100 GPU.", "r²SCAN single point (24 atoms, 576 k-points, spin-polarised): 51 s on 16 vCPUs (AMD EPYC).", "r²SCAN single point (24 atoms, 60 k-points, spin-polarised): 24 s on 4 vCPUs (Intel Xeon 6975P-C).", "r²SCAN single point (95 atoms, 15 k-points, spin-polarised): 2.6 min on 16 vCPUs (AMD EPYC).", "r²SCAN single point (95 atoms, 144 k-points, spin-polarised): 18 min on 32 vCPUs (Intel Xeon).", "Together these used 12 vCPU-hours and 10 s of an H100.", "Its runs, timed or not, include those on the perfect crystal, but not any shared ones behind its element's energy."]}}